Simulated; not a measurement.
{"formula": "CsLa2CuSe4", "space_group": "Cmcm", "property": "refractive index and optical absorption", "method": {"name": "r²SCAN+rVV10 by independent particles, moved to HSE06's gap, without excitons, local fields, phonons or spin–orbit coupling", "program": "dft", "known_error": "In our tests on 54 crystals with direct gaps over 1.2 eV, it missed the refractive index measured below the gap by 3% on average, while Abbe numbers were about a quarter too high, and absorption near the edge was often only half the measured."}, "notes": ["r²SCAN+rVV10 misplaces the f levels of La, so the transitions from or to them are unreliable.", "The onsets share the error of HSE06's gap. In our tests on 80 compounds of Cu or Ag, HSE06 missed the measured gap by 0.35 eV on average, and was usually too narrow.", "Coordinates of k are in the reciprocal axes of the conventional cell.", "The remaining notes are on the crystal's structure and ground state.", "r²SCAN+rVV10 puts Cu's and Ag's filled d levels too high, so such a compound's gap is typically 0.6 to 1.1 eV too narrow, and can close."], "caution": "Some of these results are doubtful; see the notes after them.", "structure": {"cell": {"a": 4.308, "b": 15.065, "c": 14.751}, "sites": [["Cs", "4c", 0, 0.104, 0.25], ["La", "8f", 0, 0.3652, 0.0601], ["Cu", "4c", 0, 0.834, 0.25], ["Se", "4a", 0, 0, 0], ["Se", "4c", 0, 0.4201, 0.25], ["Se", "8f", 0, 0.2599, 0.6133]], "relaxed_in": "r²SCAN+rVV10", "starting_structure": "a measured one from the Crystallography Open Database"}, "values": {"refractive_index_at_long_wavelengths": 2.46, "electronic_permittivity": 6.05, "refractive_index_at_589_nm": 2.66, "refractive_index_at_589_nm_by_polarisation": {"along a": 2.67, "along b": 2.56, "along c": 2.76}, "birefringence_at_long_wavelengths": 0.122, "birefringence_at_589_nm": 0.199, "abbe_number": null, "onset_of_direct_absorption_at_1_per_μm_eV": 2.93, "onset_above_band_gap_eV": 1.14, "onset_of_direct_absorption_at_10_per_μm_eV": 3.21, "direct_absorption_at_589_nm_per_μm": 0.5, "efficiency_of_an_ideal_solar_cell_0.5_μm_thick_by_direct_absorption_percent": 10.2}, "ground_state": {"method": "r²SCAN+rVV10", "program": "dft", "energy_above_hull_meV_per_atom": 0, "magnetic_order": "none"}, "notes_on_the_results": {"notes": ["Every transition is moved up by 0.64 eV, which makes the least direct gap 1.85 eV, as in HSE06. The band gap in HSE06 is 1.79 eV, and without phonons nothing is absorbed between the two.", "The transition across r²SCAN+rVV10's least direct gap, at the zone-boundary point k = (0, 1, 0), is forbidden or nearly so: its Kane energy 2|p|²/m is under 0.01 eV. The first transition at that point whose mean Kane energy is 1 eV or more lies 1.39 eV higher.", "Direct absorption that is under 1 per μm, but can still matter in a thick piece, begins at the least direct gap of 1.85 eV.", "Some polarisation reaches 1 per μm at 2.87 eV, and at 3.01 eV all of them do, a spread of 0.14 eV. By axis, it is first reached at 2.98 eV along a, 2.87 eV along b and 3.01 eV along c.", "Up to 9 eV, the mean ε₂, smoothed, has peaks of 6.9 at 3.6 eV and 7.0 at 7.5 eV.", "Light of 589 nm lies above the direct gap, so the index there is the real part of a complex one, which we haven't tested and which can change fast with the wavelength. The mean index rises by 0.1654 from 656 to 486 nm, for an Abbe number of 10.1, which doesn't count, since the crystal absorbs at or near those wavelengths.", "Sunlight (AM1.5G) offers 19.9 mA/cm² above the band gap of 1.79 eV, of which a film 500 nm thick on a mirror, with no reflection at its front, absorbs 7.6 by direct transitions. With only the radiative loss of a perfect absorber with that gap, a film's efficiency would be 10.2%."]}, "run_times": {"this_property": ["HSE06 single point with band energies (16 atoms, 40 k-points, bands at 2 k-points): 33 s on 32 vCPUs (AMD EPYC).", "r²SCAN+rVV10 single point with independent-particle optics, 2 runs (16 atoms, 48 k-points): 70 s (1 k-point for the optics, 74 empty bands) and 20 min (132 empty bands) on 4 vCPUs (AMD EPYC).", "Together these used 1.7 vCPU-hours."]}}